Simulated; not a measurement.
{"material": "amorphous SiO₂/largely crystalline HfO₂ with an oxide layer of 75% Sr and 25% Li", "family": "dipole layers between amorphous silica and largely crystalline hafnia", "design": {"dopant": "Sr", "codopant": "Li", "share": 25}, "added_cations_1e14_per_cm2": {"Li": 1.81, "Sr": 5.44}, "method": "Learned potentials made this structure. NEP89 quenched the two films, and PET-MAD relaxed them, and then, with every mass set to 25 u, melted the middle of the stack at 5000 K, held it at 3200 K for 4.5 ps, cooled it to 1400 K in 9 ps and then to 100 K, and relaxed it. r²SCAN at 500 eV (PAW, Γ point, dipole correction) then relaxed it for up to 12 steps, towards 0.12 eV/Å. Atoms tagged 0 stayed where the potentials put them, and those tagged 2 moved as one body. The undoped stacks' and crystalline oxides' values were calculated beforehand in the DFT code, with the same PAW files. A threshold shift is the vacuum step of a blank, which is the same stack with a layer of HfO₂, less this stack's.", "check_against_measurements": "This method missed its check: for six elements, differences between mean shifts were 0.32 V off, where 0.25 was allowed and predicting no change gives 0.44. That supports a large change's direction, and not its size. The other quantities are unchecked. No measured shift was compared for Li. Measured with Sr alone, in other stacks: the most negative of five caps of unknown dose (Kirsch et al., Applied Physics Letters, 2008), whose shifts were 0.25 to 0.6 V in size (Sivasubramani et al., VLSI Symposium 2007).", "limits": "There is no silicon channel, gate metal or fixed charge, and the layer was put at the interface by hand. The potentials have no explicit long-range electrostatics. PET-MAD's energies favour large dipoles more than r²SCAN's do, so it probably exaggerates differences between layers. The slab's free faces can set its gap. The melt's height is fixed by an assumed volume for each oxide, which the added thickness mostly repeats.", "note": "This is one small glass. Its step scatters from glass to glass by 0.6 to 1.2 V, depending on the layer, so only the mean of many is a prediction. A state's shares are as the DFT code divides it among the atoms, and another division would give other shares.", "zero_of_the_shifts": "The blank only adds HfO₂ to HfO₂, which should shift nothing, yet its vacuum step lies 0.26 ± 0.05 V from that of the stack with no layer, for an unknown cause. So the zero of these shifts is unsure by about that much, and those from the blank were mostly more negative than the measured ones.", "threshold_shift_of_all_cells_V": {"mean": -1.219, "standard_error": 0.075, "cells": 128, "mean_from_the_stack_with_no_layer": -0.954}, "r2SCAN": {"vacuum_step_hafnia_less_silica_eV": -0.575, "slab_gap_eV": 4.381, "highest_filled_state_shares": {"O": 0.93, "Si": 0.01, "Hf": 0.03, "Sr": 0.02, "Li": 0.01}, "lowest_empty_state_shares": {"O": 0.4, "Si": 0.0, "Hf": 0.6, "Sr": 0.0, "Li": 0.0}, "threshold_shift_V": -1.32, "largest_force_left_eV_per_angstrom": 0.062, "dopants": {"Li": {"effective_coordination_number": 3.53, "oxygen_bond_angstrom": 1.969, "share_of_its_oxygens_on_Si": 0.62, "share_of_its_oxygens_on_Hf": 0.38}, "Sr": {"effective_coordination_number": 5.27, "oxygen_bond_angstrom": 2.499, "share_of_its_oxygens_on_Si": 0.79, "share_of_its_oxygens_on_Hf": 0.33}}, "Si_O_Si_bridges": 42, "oxygens_on_one_Si": 12, "O_O_bonds": 0}, "structure_from_the_learned_potentials": {"cell_angstrom": [10.5, 10.5, 29.0], "elements": "O O O O Si Si O Si Si Si Si O O Si O O O O Si O O O Si O O O Si Si O Si Si Si Si O O O O Si O O O Si O Si O O O O Si O O O O O O Si Si O Si O O O O O Si O O O O Si O O Hf O O O O O O O O O O O O O O Hf O Hf O Hf O O Hf O O O O O Hf Hf O Hf O O O O O Hf O Hf Hf Hf O Hf O Hf O Hf O O O O O O Hf Hf Hf O Hf O O O Hf Hf Hf O O O O Hf Hf O Sr O Sr O O Sr Li Sr Li Sr O O Sr O O", "tags": "111001101011111101001001001001000101011101111011100000110100111010100101112111121122211222112212121121212222222112221212121211122212112121121112111111111111111", "positions_angstrom": [[1.638, 3.258, 10.739], [2.705, 7.149, 13.324], [3.735, 4.677, 12.762], [1.158, 9.436, 7.477], [10.282, 9.322, 8.283], [8.654, 4.072, 13.606], [3.379, 9.811, 13.471], [3.871, 9.848, 6.791], [1.143, 1.711, 10.947], [7.702, 5.45, 6.742], [3.438, 0.38, 9.585], [4.183, 6.768, 11.129], [2.881, 4.234, 17.854], [3.168, 8.4, 14.33], [5.904, 10.023, 12.819], [10.017, 1.592, 10.667], [6.388, 6.367, 6.543], [1.922, 0.892, 9.772], [8.786, 3.986, 9.135], [4.925, 8.612, 6.621], [10.231, 4.61, 9.588], [4.45, 1.598, 9.112], [5.206, 7.167, 7.304], [9.058, 7.234, 10.884], [5.641, 7.363, 8.869], [8.546, 9.056, 5.703], [0.456, 4.117, 15.887], [4.771, 2.083, 7.599], [7.656, 3.997, 6.008], [1.265, 4.705, 10.147], [1.164, 9.407, 5.865], [3.706, 4.853, 8.199], [9.131, 0.048, 6.106], [4.869, 4.921, 9.414], [3.899, 6.18, 7.263], [8.082, 3.413, 10.481], [9.299, 10.493, 7.735], [8.756, 2.235, 11.437], [7.761, 7.355, 13.231], [9.327, 2.764, 12.858], [9.624, 7.906, 7.822], [9.605, 8.751, 11.216], [1.686, 5.762, 11.326], [7.473, 10.438, 12.574], [4.053, 10.334, 10.957], [0.422, 7.996, 5.457], [1.574, 1.38, 12.419], [6.706, 5.989, 11.056], [5.395, 6.35, 10.133], [3.931, 3.467, 7.367], [6.352, 2.299, 7.467], [4.395, 0.877, 6.556], [0.125, 0.099, 5.399], [2.744, 9.601, 5.606], [1.858, 8.768, 15.247], [4.406, 0.14, 12.512], [9.46, 7.758, 6.187], [0.027, 8.841, 12.51], [7.792, 2.586, 6.813], [8.871, 6.288, 5.966], [9.61, 4.27, 14.943], [7.393, 1.412, 11.745], [9.008, 5.27, 12.534], [8.246, 1.367, 5.824], [8.06, 6.505, 11.942], [8.867, 2.793, 8.024], [4.42, 1.693, 12.95], [2.251, 5.004, 8.898], [7.91, 5.144, 8.348], [3.106, 6.044, 12.167], [3.472, 9.816, 8.379], [10.393, 9.291, 9.88], [1.767, 2.321, 17.825], [2.518, 7.663, 17.862], [1.374, 9.44, 23.598], [5.18, 6.237, 19.183], [1.308, 2.735, 15.754], [8.242, 4.137, 17.933], [6.155, 2.331, 16.316], [6.616, 5.942, 23.601], [2.931, 9.527, 19.994], [1.273, 5.514, 15.803], [1.688, 7.69, 21.781], [9.431, 9.445, 23.548], [9.428, 5.95, 23.555], [8.235, 5.835, 19.958], [0.442, 2.405, 19.454], [5.469, 0.693, 23.169], [4.218, 4.2, 21.588], [8.06, 5.946, 22.079], [7.743, 7.666, 18.157], [3.813, 7.75, 19.407], [4.218, 0.693, 21.583], [6.944, 4.195, 21.785], [6.888, 5.708, 18.259], [6.943, 0.694, 21.785], [2.806, 5.939, 19.913], [4.174, 5.952, 23.546], [0.226, 5.822, 19.551], [0.707, 0.603, 17.651], [5.472, 4.194, 23.173], [4.137, 0.57, 19.402], [6.942, 7.694, 21.787], [4.088, 4.344, 19.468], [1.691, 0.693, 21.781], [9.47, 0.694, 21.595], [9.43, 2.444, 23.55], [6.617, 9.444, 23.601], [1.689, 4.196, 21.775], [2.806, 9.442, 22.065], [4.175, 9.445, 23.538], [9.816, 0.628, 19.387], [0.818, 9.072, 17.119], [0.226, 0.692, 23.176], [9.47, 4.196, 21.596], [5.468, 7.693, 23.173], [0.141, 9.224, 19.156], [0.226, 4.193, 23.176], [6.727, 9.829, 16.46], [0.224, 7.691, 23.179], [10.44, 7.233, 17.528], [1.372, 5.939, 23.599], [8.31, 9.486, 19.973], [1.373, 2.446, 23.592], [6.355, 5.779, 16.422], [3.218, 2.436, 19.857], [7.102, 2.404, 17.993], [2.809, 5.944, 22.068], [8.058, 9.444, 22.077], [4.176, 2.445, 23.537], [9.605, 4.061, 19.45], [6.617, 2.444, 23.597], [4.497, 8.187, 15.142], [5.11, 9.146, 18.781], [8.06, 2.444, 22.075], [9.452, 7.556, 19.374], [2.808, 2.445, 22.063], [5.836, 3.827, 18.768], [8.375, 2.421, 19.949], [9.471, 7.691, 21.595], [8.452, 0.748, 17.904], [1.489, 5.908, 17.96], [7.005, 9.645, 18.356], [4.218, 7.692, 21.585], [0.282, 0.243, 14.03], [6.04, 0.966, 19.01], [0.006, 7.181, 14.25], [3.374, 1.072, 17.609], [8.217, 9.6, 11.401], [5.175, 4.222, 15.207], [8.36, 10.485, 15.82], [6.81, 7.803, 15.284], [2.797, 2.782, 12.835], [4.824, 0.394, 15.654], [8.276, 0.104, 13.92], [0.248, 4.068, 17.549], [5.682, 3.38, 11.653], [9.865, 9.268, 15.881], [7.07, 3.966, 13.709]]}, "structure_after_r2SCAN": {"cell_angstrom": [10.5, 10.5, 29.0], "elements": "O O O O Si Si O Si Si Si Si O O Si O O O O Si O O O Si O O O Si Si O Si Si Si Si O O O O Si O O O Si O Si O O O O Si O O O O O O Si Si O Si O O O O O Si O O O O Si O O Hf O O O O O O O O O O O O O O Hf O Hf O Hf O O Hf O O O O O Hf Hf O Hf O O O O O Hf O Hf Hf Hf O Hf O Hf O Hf O O O O O O Hf Hf Hf O Hf O O O Hf Hf Hf O O O O Hf Hf O Sr O Sr O O Sr Li Sr Li Sr O O Sr O O", "tags": "111001101011111101001001001001000101011101111011100000110100111010100101112111121122211222112212121121212222222112221212121211122212112121121112111111111111111", "positions_angstrom": [[1.57, 3.225, 10.731], [2.537, 7.085, 13.233], [3.623, 4.624, 12.605], [1.158, 9.436, 7.477], [10.282, 9.322, 8.283], [8.413, 3.938, 13.446], [3.236, 9.735, 13.394], [3.871, 9.848, 6.791], [1.031, 1.668, 10.854], [7.702, 5.45, 6.742], [3.383, 0.398, 9.55], [4.093, 6.773, 11.076], [2.401, 3.936, 17.651], [2.917, 8.328, 14.25], [5.774, 9.984, 12.718], [9.921, 1.577, 10.51], [6.388, 6.367, 6.543], [1.867, 0.931, 9.657], [8.786, 3.986, 9.135], [4.925, 8.612, 6.621], [10.216, 4.602, 9.558], [4.45, 1.598, 9.112], [5.206, 7.167, 7.304], [9.019, 7.172, 10.848], [5.641, 7.363, 8.869], [8.546, 9.056, 5.703], [0.056, 3.869, 15.737], [4.771, 2.083, 7.599], [7.656, 3.997, 6.008], [1.235, 4.678, 10.115], [1.164, 9.407, 5.865], [3.706, 4.853, 8.199], [9.131, 0.048, 6.106], [4.859, 4.917, 9.4], [3.899, 6.18, 7.263], [7.999, 3.402, 10.419], [9.299, 10.493, 7.735], [8.637, 2.154, 11.301], [7.709, 7.327, 13.177], [9.187, 2.676, 12.724], [9.624, 7.906, 7.822], [9.52, 8.709, 11.178], [1.583, 5.761, 11.265], [7.344, 10.389, 12.454], [3.929, 10.295, 10.912], [0.422, 7.996, 5.457], [1.418, 1.28, 12.321], [6.631, 5.983, 11.034], [5.34, 6.36, 10.124], [3.931, 3.467, 7.367], [6.352, 2.299, 7.467], [4.395, 0.877, 6.556], [0.125, 0.099, 5.399], [2.744, 9.601, 5.606], [1.598, 8.72, 15.128], [4.267, 0.091, 12.466], [9.46, 7.758, 6.187], [-0.092, 8.826, 12.482], [7.792, 2.586, 6.813], [8.871, 6.288, 5.966], [9.178, 4.066, 14.879], [7.271, 1.318, 11.537], [8.867, 5.191, 12.481], [8.246, 1.367, 5.824], [7.99, 6.464, 11.89], [8.867, 2.793, 8.024], [4.245, 1.656, 12.861], [2.251, 5.004, 8.898], [7.91, 5.144, 8.348], [3.001, 6.021, 12.084], [3.472, 9.816, 8.379], [10.355, 9.278, 9.878], [1.289, 2.054, 17.703], [2.058, 7.386, 17.635], [0.811, 9.133, 23.349], [4.674, 5.921, 18.945], [0.845, 2.454, 15.587], [7.771, 3.85, 17.69], [5.768, 2.046, 16.076], [6.053, 5.635, 23.352], [2.422, 9.216, 19.74], [0.895, 5.247, 15.636], [1.125, 7.383, 21.532], [8.868, 9.138, 23.299], [8.865, 5.642, 23.307], [7.699, 5.542, 19.715], [-0.083, 2.143, 19.286], [4.906, 0.386, 22.92], [3.655, 3.893, 21.339], [7.497, 5.639, 21.83], [7.245, 7.351, 17.885], [3.348, 7.46, 19.167], [3.655, 0.386, 21.334], [6.381, 3.888, 21.536], [6.383, 5.388, 18.01], [6.38, 0.387, 21.536], [2.29, 5.651, 19.66], [3.611, 5.645, 23.297], [-0.299, 5.548, 19.358], [0.229, 0.343, 17.517], [4.909, 3.887, 22.924], [3.637, 0.256, 19.166], [6.379, 7.387, 21.538], [3.609, 4.054, 19.23], [1.128, 0.386, 21.532], [8.908, 0.387, 21.346], [8.867, 2.137, 23.301], [6.054, 9.137, 23.352], [1.126, 3.889, 21.526], [2.243, 9.135, 21.816], [3.612, 9.138, 23.289], [9.312, 0.349, 19.188], [0.445, 8.835, 17.001], [-0.337, 0.385, 22.927], [8.907, 3.889, 21.347], [4.905, 7.386, 22.924], [-0.366, 8.939, 18.984], [-0.337, 3.886, 22.928], [6.411, 9.544, 16.201], [-0.339, 7.384, 22.93], [10.001, 6.983, 17.331], [0.81, 5.632, 23.35], [7.78, 9.176, 19.729], [0.81, 2.139, 23.343], [5.861, 5.452, 16.176], [2.681, 2.126, 19.601], [6.65, 2.114, 17.78], [2.246, 5.637, 21.819], [7.495, 9.137, 21.828], [3.613, 2.138, 23.288], [9.092, 3.791, 19.234], [6.054, 2.137, 23.348], [4.201, 8.086, 15.116], [4.615, 8.856, 18.498], [7.498, 2.137, 21.826], [8.938, 7.264, 19.13], [2.244, 2.138, 21.814], [5.35, 3.519, 18.538], [7.842, 2.134, 19.713], [8.908, 7.384, 21.346], [7.988, 0.463, 17.69], [1.017, 5.638, 17.796], [6.53, 9.348, 18.099], [3.655, 7.385, 21.336], [0.102, 0.234, 14.034], [5.526, 0.657, 18.711], [-0.264, 7.102, 14.153], [2.857, 0.751, 17.397], [8.091, 9.504, 11.312], [4.867, 3.856, 14.857], [8.054, 10.224, 15.631], [6.464, 7.475, 15.138], [2.612, 2.748, 12.636], [4.442, 0.124, 15.602], [8.151, 0.138, 13.777], [-0.198, 3.815, 17.383], [5.527, 3.252, 11.416], [9.56, 9.026, 15.698], [6.831, 3.816, 13.417]]}, "run_times": ["melt and quench of 2 cells with the learned potential PET-MAD, 64 runs (159 atoms): 2,457 to 6,247 s each on 4 vCPUs (AMD EPYC, Intel Xeon).", "r²SCAN relaxation, 128 runs (159 atoms): 148 to 805 s each on 16 vCPUs (AMD EPYC, Intel Xeon).", "HSE06 single point, 4 runs (159 atoms): 485 to 818 s each on 16 vCPUs (AMD EPYC, Intel Xeon)."]}